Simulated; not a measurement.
{"formula": "Cr2TcAsO6", "space_group": "P1", "property": "effective masses", "method": {"name": "r²SCAN+U without spin–orbit coupling or phonons, as the bare bands' conductivity masses, averaged over each edge's carriers at 300 K", "program": "The DFT code and BoltzTraP2 26.3.1"}, "notes": ["A carrier's mass is the harmonic mean over directions.", "The distance to the next band is the least at one k-point, among the states within 0.1 eV of the edge.", "A density-of-states mass is that of one band with both spins which would hold as many carriers.", "The moments are held in their order, which a real crystal may have lost at 300 K. Another order, even of nearly the same energy, can halve or double a heavy mass.", "These masses can depend strongly on the U, and with the same U two codes differed by a quarter in one of our tests. Real carriers in such a crystal may hop as small polarons, which are left out.", "Coordinates of k are in the reciprocal axes of the conventional cell.", "The remaining notes are on the crystal's structure and ground state.", "r²SCAN+U can choose the wrong magnetic order, or give one to a crystal that really has none."], "caution": "Some of these results are doubtful; see the notes after them.", "values": {"electron_mass_mₑ": 2.0, "electron_masses_by_direction_mₑ": {"at 11° from [1−1−1]": 1.2, "at 19° from [11−1]": 1.7, "at 18° from [1−11]": 11}, "electron_density_of_states_mass_mₑ": 2.0, "effective_density_of_conduction_states_at_300_K_per_cm3": 7.3e+19, "conduction_bottom_at": "zone-boundary point k = (0, 0, 0.5)", "distance_to_the_next_conduction_band_of_its_spin_eV": 0.43, "distance_to_the_conduction_bottom_of_the_other_spin_eV": 1.14, "hole_mass_mₑ": 5.6, "hole_masses_by_direction_mₑ": {"at 19° from the normal to the ac plane": 3.1, "at 8° from [11−1]": 6.4, "at 15° from [101]": 15}, "hole_density_of_states_mass_mₑ": 6.0, "effective_density_of_valence_states_at_300_K_per_cm3": 3.7e+20, "valence_top_at": "zone-boundary point k = (0.5, 0, 0)", "distance_to_the_next_valence_band_of_its_spin_eV": 0.88, "distance_to_the_valence_top_of_the_other_spin_eV": 0.52}, "structure": {"cell": {"a": 4.994, "b": 5.068, "c": 5.796, "alpha": 65.9, "beta": 88.61, "gamma": 60.92}, "sites": [["Cr", "1a", 0, 0, 0], ["Cr", "1a", 0.466, 0.0612, 0.4247], ["Tc", "1a", 0.6729, 0.6501, 0.026], ["As", "1a", 0.2175, 0.5631, 0.6261], ["O", "1a", 0.045, 0.5602, 0.2054], ["O", "1a", 0.2755, 0.815, 0.7603], ["O", "1a", 0.3882, 0.8662, 0.2134], ["O", "1a", 0.595, 0.1356, 0.7615], ["O", "1a", 0.7364, 0.1953, 0.2115], ["O", "1a", 0.9488, 0.4555, 0.7939]], "relaxed_in": "r²SCAN+U (U = 1 eV on Cr)", "starting_structure": "a calculated one from the Alexandria database"}, "ground_state": {"method": "r²SCAN+U", "program": "dft", "energy_above_hull_meV_per_atom": 270, "magnetic_order": "ferrimagnetic"}, "notes_on_the_results": {"notes": ["The gap of these bands, 0.70 eV, is well under HSE06's, 1.90, but HSE06 can overstate the gaps of such compounds, so either may be the nearer.", "The remaining notes are on the crystal's structure and ground state.", "The crystal has moments on Tc, which has no U, and in our tests on such compounds the gap in r²SCAN+U was typically a third of HSE06's."], "on_the_method": {"known_error": "We have no test on magnets or on bands as narrow as its holes', whose masses depend strongly on the functional and the U, and whose real carriers often hop as small polarons."}}, "run_times": {"this_property": ["r²SCAN+U single point with band energies, 5 runs (10 atoms, 384 k-points, spin-polarised): from 22 s (bands at 293 k-points) to 97 s (bands at 253 k-points) on 16 vCPUs, summing to 4.7 min.", "BoltzTraP2, band interpolation and Boltzmann transport (10 atoms, 3 bands, 767 irreducible k-points): 22 s on 4 vCPUs (Intel Xeon).", "Together these used 77 vCPU-minutes."]}}